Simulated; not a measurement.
{"formula": "Y2TiRh5B2", "space_group": "P4/mbm", "property": "optical response and colour of a metal", "method": {"name": "r²SCAN", "program": "dft", "known_error": "In our tests on 21 metals, its reflectance near 633 nm missed the measured one by 4 percentage points in the median, but by 19 to 28 in copper, TiN and AuAl₂, and in an earlier test by 38 in VN."}, "notes": ["The spectrum is that of independent particles, without local fields or spin–orbit coupling. The free electrons' damping isn't calculated, but taken as 0.1 eV. The transitions between bands are smeared by 0.1 eV, and their lifetimes, which would smooth peaks and dips, are left out.", "A reflectance is a flat surface's at normal incidence, and the colour is that of its mirror reflection in daylight. They and ε are means over polarisations. The film is free-standing and has that mean ε, and the sunlight is AM1.5G. The sphere is far smaller than the wavelength, and a value for a range is a mean over photon energy.", "The lowest plasmon is taken as the first energy at which ε₁ rises through zero with an ε₂ under 2, or under 5 if that zero is sharp. The strongest peak of energy loss can lie far higher. Over 8 eV ε₁ often grazes zero, so the plasmon can be many eV wide, and another zero could have counted. Its energy hasn't been tested against measurement."], "values": {"unscreened_plasma_energy_of_free_electrons_eV": 3.41, "least_unscreened_plasma_energy_over_polarisations_eV": 1.88, "polarisation_of_plasmon_and_onset": "along c", "lowest_plasmon_eV": 12.94, "interband_onset_eV": null, "reflectance_percent": {"450 nm": 47, "550 nm": 46, "633 nm": 47, "650 nm": 48}, "permittivity_at_633_nm": {"ε1": 5.1, "ε2": 17}, "interband_ε2": {"0.5 eV": 61, "0.75 eV": 46, "1 eV": 29, "1.25 eV": 20, "1.5 eV": 17, "2 eV": 16, "3 eV": 18, "5 eV": 11}, "colour_CIELAB": {"L*": 74, "a*": 1, "b*": -1, "C*": 1}, "sunlight_absorbed_by_an_opaque_piece_percent": 47, "daylight_through_a_10_nm_film_percent": 27, "width_of_hyperbolic_range_eV": 0.0, "absorption_of_a_small_sphere_in_water_um2_per_um3": {"400 to 700 nm": 12, "700 to 1350 nm": 5.9}, "mean_interband_ε2_from_800_to_2500_nm": 33}, "structure": {"cell": {"a": 9.512, "c": 3.185}, "sites": [["Y", "4g", 0.1754, 0.6754, 0], ["Ti", "2a", 0, 0, 0], ["Rh", "2c", 0, 0.5, 0.5], ["Rh", "8j", 0.0697, 0.2202, 0.5], ["B", "4g", 0.3792, 0.8792, 0]], "relaxed_in": "r²SCAN", "starting_structure": "a calculated one from the Alexandria database"}, "ground_state": {"method": "r²SCAN", "program": "dft", "energy_above_hull_meV_per_atom": 30, "magnetic_order": "none"}, "notes_on_the_results": {"notes": ["The free electrons' plasma energy is 3.41 eV (1.9 across c and 5.3 along c). The plasmon is given for light polarised along c, where the crystal conducts best. That polarisation's ε₁ first rises through zero at 1.66 eV, but with an ε₂ of 14 that is too damped to count as a plasmon. The lowest zero that is sharp, or has little loss, is the plasmon at 12.94 eV.", "For light polarised along c, the ε₂ of the transitions between bands is already over 1 at 0.3 eV, the lowest energy that is looked at, so no onset is given. A clear window, in which it stays under 1 just above the plasmon, is looked for only where the plasmon lies under 5 eV.", "At 633 nm, depending on the polarisation, it reflects 46% across c and 49% along c, a contrast of 2 points by the unrounded values.", "The absorption of a small sphere of it in water has no strong, clear peak between 0.5 and 5 eV, but rises to 48 μm² per μm³ by 5 eV. The sphere's plasmon needs ε₁ near −3.5 and a small ε₂.", "From 0.87 eV to 1.65 eV, ε₁ is negative for one polarisation and positive for another, and that is the widest of several such stretches. But to count as hyperbolic it has to be larger in size than ε₂ in both, and no such range is 0.05 eV wide. Within that stretch it comes nearest at 1.49 eV, where ε is 8.1 + 20i across c and −6.0 + 14i along c."]}, "run_times": {"this_property": ["r²SCAN single point with independent-particle optics (20 atoms, 224 k-points, 112-point k-mesh for the optics, 300 bands, k·p interpolation between the k-points): 6.0 min on 4 vCPUs (Intel Xeon)."]}}